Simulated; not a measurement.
{"series": "Loss of NH2Me from MCl2(NH2Me) as a neutral molecule, in the gas", "what_changes": "the central atom, M", "about": "These values are gathered from the members' own records, and the series may have further members that aren't given here. A pair of members is compared in the methods that have both. The methods disagree on it if two put it in opposite orders, each by more than any stated margin, and it's otherwise too close to tell if one is within that margin. Signs are counted likewise. A percentage is null where the mean size is within the margin. Agreement between methods doesn't show that they're right.", "quantities": [{"quantity": "the reaction's enthalpy at 298 K, in kJ/mol", "methods_and_checks": ["Single points, in Gaussian bases, on PBE0-D3(BJ) structures, with shared vibrational and spin–orbit terms. CCSD(T) is in a triple-zeta basis, with MP2's correction to quadruple zeta. A member may never have been made. The check that follows covers only the members that are marked as within it. On 25 measured binding enthalpies of neutral ligands (mostly CO on transition metals, and amines and ethers on group 13), ωB97M-V is off by a mean of 13 kJ/mol (12%), and misses the marks that were set beforehand."], "members": [{"member": "CoCl2(NH2Me)", "note": "It's within the check. The DFT code warned of CoCl2(NH2Me) in CCSD(T) (large singles), so that method's value is less sure.", "ωB97M-V": 113.2, "PBE0-D3(BJ)": 117.4, "r²SCAN-D4": 117.6, "ωB97M(2)": 117.3, "CCSD(T)": 123.1}, {"member": "NiCl2(NH2Me)", "note": "It's within the check. The DFT code warned of NiCl2 in CCSD(T) (reference not lowest), so that method's value is less sure.", "ωB97M-V": 130.8, "PBE0-D3(BJ)": 131.5, "r²SCAN-D4": 131.8, "ωB97M(2)": 134.8, "CCSD(T)": 137.7}, {"member": "ZnCl2(NH2Me)", "ωB97M-V": 94.1, "PBE0-D3(BJ)": 95.4, "r²SCAN-D4": 98.3, "ωB97M(2)": 97.2, "CCSD(T)": 101.9}, {"member": "SiCl2(NH2Me)", "ωB97M-V": 107.1, "PBE0-D3(BJ)": 115.4, "r²SCAN-D4": 113.3, "ωB97M(2)": 108.9, "CCSD(T)": 106.5}, {"member": "GeCl2(NH2Me)", "ωB97M-V": 102.4, "PBE0-D3(BJ)": 106.2, "r²SCAN-D4": 107.7, "ωB97M(2)": 104.3, "CCSD(T)": 102.0}, {"member": "SnCl2(NH2Me)", "ωB97M-V": 104.6, "PBE0-D3(BJ)": 104.9, "r²SCAN-D4": 107.2, "ωB97M(2)": 105.3, "CCSD(T)": 103.2}], "agreement": {"margin": 4.0, "all methods": {"on_each_member's_sign": {"agree": 6, "disagree": 0}, "on_each_pair's_order": {"agree": 10, "disagree": 0, "too_close_to_tell": 5}}, "PBE0-D3(BJ) against ωB97M-V": {"on_each_member's_sign": {"agree": 6, "disagree": 0}, "on_each_pair's_order": {"agree": 12, "disagree": 0, "too_close_to_tell": 3}, "mean_difference": 3.1, "mean_absolute_difference_as_percent_of_the_mean_size": 2.9, "mean_absolute_difference_in_changes_between_members_as_percent_of_their_mean_size": 24.3}, "r²SCAN-D4 against ωB97M-V": {"on_each_member's_sign": {"agree": 6, "disagree": 0}, "on_each_pair's_order": {"agree": 13, "disagree": 0, "too_close_to_tell": 2}, "mean_difference": 3.95, "mean_absolute_difference_as_percent_of_the_mean_size": 3.6, "mean_absolute_difference_in_changes_between_members_as_percent_of_their_mean_size": 15.7}, "ωB97M(2) against ωB97M-V": {"on_each_member's_sign": {"agree": 6, "disagree": 0}, "on_each_pair's_order": {"agree": 13, "disagree": 0, "too_close_to_tell": 2}, "mean_difference": 2.6, "mean_absolute_difference_as_percent_of_the_mean_size": 2.4, "mean_absolute_difference_in_changes_between_members_as_percent_of_their_mean_size": 11.4}, "CCSD(T) against ωB97M-V": {"on_each_member's_sign": {"agree": 6, "disagree": 0}, "on_each_pair's_order": {"agree": 11, "disagree": 0, "too_close_to_tell": 4}, "mean_difference": 3.7, "mean_absolute_difference_as_percent_of_the_mean_size": 4.1, "mean_absolute_difference_in_changes_between_members_as_percent_of_their_mean_size": 40.8}}}, {"quantity": "the length of the bond that breaks, in Å", "methods_and_checks": ["Relaxed in PBE0-D3(BJ), in the DFT code. On 33 measured gas-phase bond lengths, PBE0-D3(BJ) is off by a mean of 0.009 Å (0.5%), and passes the marks that were set beforehand."], "members": [{"member": "CoCl2(NH2Me)", "PBE0-D3(BJ)": 2.063}, {"member": "NiCl2(NH2Me)", "PBE0-D3(BJ)": 2.018}, {"member": "ZnCl2(NH2Me)", "PBE0-D3(BJ)": 2.1}, {"member": "SiCl2(NH2Me)", "PBE0-D3(BJ)": 2.017}, {"member": "GeCl2(NH2Me)", "PBE0-D3(BJ)": 2.154}, {"member": "SnCl2(NH2Me)", "PBE0-D3(BJ)": 2.351}]}]}